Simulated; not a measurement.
{"formula": "Nb2FeB2", "space_group": "P4/mbm", "property": "surface energy and work function", "of": {"face": "(2 0 1)", "termination": "B, with Nb at 0.17 Å beneath it as cut"}, "method": {"name": "r²SCAN on a slab", "program": "dft", "known_error": "In our r²SCAN tests on four faces of Fe and Ni, work functions were 0.25 to 1.0 eV too low, and Fe's mean surface energy matched measurement; other magnets' are untested."}, "notes": ["The slab was started in the crystal's magnetic order, and no other was tried at the face.", "The surface stress is rough: in our test on one face of a metal, it went from 0.8 to 1.9 N/m with the mesh and the thickness.", "The moments are sizes, for each element's outermost atoms, however deep those lie. Each is within a sphere whose radius is about 0.4 of its atom's shortest bond, so a change in that bond at the face changes the value by that alone.", "The cut breaks 23.0 Nb–B (2.40 to 2.41 Å), 19.2 Nb–Nb (3.03 to 3.27 Å), 15.3 Nb–Fe (2.72 Å) and 7.7 Fe–B (2.41 Å) bonds per nm², for the two new faces together.", "The slab is bare and stoichiometric. A learned potential (PET-OMat) chose its cut and starting positions, from which r²SCAN relaxed it. A reconstruction may have been missed, and no other thickness was tried.", "The remaining notes are on the crystal's structure and ground state.", "r²SCAN puts the magnetic metals Cr, Fe and Co too low in energy beside many of their compounds, so one that has been made can seem unstable, most of all where that element is among its competing phases.", "r²SCAN can give a metal moments that are too large, or that the real one lacks, and can choose the wrong order."], "values": {"surface_energy_J_per_m2": 3.01, "work_function_eV": 4.37, "tensile_surface_stress_averaged_over_directions_N_per_m": 3.3, "outer_atoms_move_out_from_slab_middle_A": {"B": -0.09}, "moment_within_spheres_of_topmost_atoms_μB": {"Fe": 2.45}, "their_moment_within_spheres_in_the_crystal_μB": {"Fe": 2.34}}, "structure": {"cell": {"a": 5.914, "c": 3.268}, "sites": [["Nb", "4g", 0.1812, 0.6812, 0], ["Fe", "2b", 0, 0, 0.5], ["B", "4h", 0.3925, 0.8925, 0.5]], "relaxed_in": "r²SCAN", "starting_structure": "a calculated one from the Materials Project", "slab": {"atoms": 50, "thickness_A": 11.0, "surface_cell": {"a": 5.91, "b": 8.81, "gamma": 90.0}}}, "ground_state": {"method": "r²SCAN", "program": "dft", "energy_above_hull_meV_per_atom": 19, "magnetic_order": "antiferromagnetic"}, "run_times": {"this_property": ["The learned potential PET-OMat, first guess at the structure, which DFT may not use (10 atoms): 9 s on 4 vCPUs (AMD EPYC).", "The learned potential PET-OMat, screening and relaxations of candidate slabs, 3 runs (at most 96 atoms): from 35 s (1 face) to 2.0 min (11 faces) on 16 vCPUs (AMD EPYC), summing to 3.4 min.", "r²SCAN relaxation in a fixed cell, 5 runs (spin-polarised, cell with vacuum): from 59 s (20 atoms, 84 k-points, 6 steps) to 4.2 min (60 atoms, 30 k-points, 6 steps) on 16 vCPUs (AMD EPYC), summing to 10 min.", "r²SCAN single point, 10 runs (spin-polarised): from 37 s (10 atoms, 1,870 k-points) to 4.0 min (60 atoms, 63 k-points, cell with vacuum) on 16 vCPUs (AMD EPYC), summing to 16 min.", "Together these used 8.0 vCPU-hours.", "These runs were for 5 cuts of its faces together."]}}